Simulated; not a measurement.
{"material": "amorphous B₅₃C₂₆H₁₆Si₅ at 2.004 g/cm³", "family": "covalent amorphous films", "design": {"base": "B", "second": "H", "second_percent": 16, "third": "Si", "third_percent": 5, "fourth": "C", "fourth_percent": 26, "packing": 81}, "nominal_atomic_percent": {"B": 53.0, "C": 26.0, "H": 16.0, "Si": 5.0}, "method": "One cell of this glass, which learned potentials quenched from the melt and DFT then relaxed. One cell's values scatter about the glass's. Springs hindered gas molecules from forming while it was hot, and where there is Si they also hinder any O from bonding to C or H. The density is an input. So fast a quench leaves far more dangling bonds than a real film has, and the composition may really crystallise or unmix. VASP then calculated the cells in r²SCAN+rVV10 at one k-point, without spin. A learned potential proposes how the ions follow a strain or a field, and directions in which it slides are pinned. That can leave one cell's modulus a fifth too high. The moduli are Voigt's averages, an upper bound. Neighbours are counted within 0.4 Å of the sum of their covalent radii but not across four-membered rings, and their means are over the atoms other than hydrogen. The mean bond length averages each kind of bond's median, and leaves out bonds to hydrogen. The formation energy is from the elements' crystals and molecules, with no correction. The electrons' responses are plain r²SCAN's. The spectrum is of independent electrons on a finer mesh, with the empty bands raised by HSE06's shift. The index is at 633 nm, from ε∞ in a finite field, with that spectrum's dispersion.", "check_against_measurements": {"summary": "Against measurements on deposited films, at their measured densities, this method's mean error, and its root-mean-square error in a change, were: Young's modulus 15% high and 31% (9 cases, and 4 with no value); index 31% high and 76% (10 cases, and 7 with no value); dielectric constant κ 4% low and 23% (13 cases, and 1 with no value). Over amorphous materials of all sorts, they were 1% high and 2% for 50 bond lengths, and 1% high and 13% for 53 coordination numbers. The index did no better than predicting no change. No formation energy or thermal conductivity was compared.", "properties": {"Young's modulus": {"bar": "missed, with an error in a change of 31%, against a bar of 22% and 143% for predicting no change", "least_change_taken_as_resolved": "37%"}, "dielectric constant κ": {"bar": "missed, with an error in a change of 23%, against a bar of 15% and 40% for predicting no change", "least_change_taken_as_resolved": "27%"}, "mean bond length": {"bar": "missed, with an error in a change of 2.7% among films, against a bar of 2% and 22% for predicting no change", "least_change_taken_as_resolved": "4%"}, "mean coordination number": {"bar": "missed, with an error in a change of 13% (15% among films), against a bar of 10% and 69% for predicting no change", "least_change_taken_as_resolved": "17%"}}, "failed": {"refractive index": "an error in a change of 76%, against a bar of 3.5% and 18% for predicting no change"}}, "atoms_in_the_cell": {"B": 60, "C": 30, "H": 18, "Si": 5}, "density_g_per_cm3": 2.004, "youngs_modulus_gpa": 209.473, "mean_coordination": 4.558, "mean_bond_length_angstrom": 1.731, "formation_energy_ev_per_atom": 0.203, "pressure_gpa": -3.969, "bulk_modulus_gpa": 111.661, "shear_modulus_gpa": 88.211, "electronic_dielectric_constant": 8.849, "hse06_gap_between_levels_at_gamma_ev": 1.004, "failures": [], "structure_from_the_learned_potential": {"cubic_cell_side_angstrom": 9.89, "positions_angstrom": {"B": [[5.267, 0.451, 4.152], [8.429, 1.462, 9.246], [5.308, 6.765, 1.548], [5.98, 9.62, 1.069], [8.054, 6.46, 4.618], [7.184, 8.555, 0.224], [9.572, 6.286, 6.836], [1.675, 5.902, 5.204], [6.17, 0.496, 8.011], [0.598, 3.328, 7.293], [3.809, 1.168, 3.534], [3.546, 2.293, 6.444], [0.173, 5.217, 2.677], [7.438, 1.371, 5.906], [1.659, 9.146, 9.697], [3.356, 4.243, 9.3], [1.542, 4.952, 7.576], [3.438, 0.54, 6.379], [9.671, 7.764, 8.875], [2.947, 1.45, 9.386], [3.804, 8.709, 6.218], [7.324, 8.552, 6.32], [6.401, 7.62, 8.823], [1.155, 4.36, 4.486], [9.237, 2.319, 4.307], [8.076, 1.703, 1.183], [4.484, 1.497, 5.299], [4.115, 2.248, 8.308], [4.066, 9.282, 3.271], [9.372, 4.682, 4.893], [1.111, 1.85, 8.224], [0.567, 4.13, 8.901], [2.184, 7.245, 7.607], [4.939, 4.951, 7.529], [5.233, 6.379, 9.668], [6.766, 6.833, 0.508], [0.284, 3.157, 5.483], [9.033, 8.641, 0.298], [2.763, 1.389, 7.677], [9.636, 2.398, 0.348], [5.196, 9.887, 5.915], [9.794, 7.59, 1.798], [6.493, 8.047, 1.764], [5.799, 9.25, 9.183], [8.787, 3.681, 6.501], [1.678, 7.062, 3.016], [6.754, 1.04, 3.373], [4.755, 8.496, 1.862], [2.402, 0.007, 3.765], [8.124, 7.887, 1.575], [6.365, 6.44, 6.623], [6.691, 2.729, 1.413], [4.303, 9.113, 0.229], [3.123, 8.375, 4.574], [4.634, 7.866, 8.816], [3.966, 7.359, 0.574], [7.938, 3.033, 9.844], [7.245, 2.438, 8.255], [4.851, 8.662, 4.721], [2.283, 9.457, 5.564]], "C": [[0.882, 6.298, 1.835], [5.69, 2.018, 8.271], [0.069, 2.685, 2.991], [1.942, 4.925, 9.104], [8.753, 5.369, 3.595], [1.265, 6.287, 6.692], [4.867, 4.907, 9.087], [2.608, 6.863, 4.266], [3.571, 2.802, 9.751], [7.627, 2.681, 6.763], [8.789, 7.412, 7.611], [9.277, 3.912, 9.866], [7.206, 7.435, 7.492], [1.157, 9.69, 2.78], [7.207, 5.591, 5.674], [0.972, 3.798, 2.967], [4.686, 6.302, 6.692], [3.827, 7.507, 7.376], [0.114, 1.194, 9.204], [2.946, 0.066, 0.217], [0.306, 9.851, 0.362], [8.089, 8.031, 4.957], [1.355, 7.837, 8.857], [0.87, 8.363, 2.703], [8.615, 5.206, 6.214], [9.744, 1.854, 1.821], [0.448, 0.566, 1.731], [6.708, 0.12, 6.593], [6.76, 1.058, 1.792], [7.973, 1.378, 4.415]], "H": [[9.302, 4.587, 0.829], [9.188, 8.386, 7.193], [7.749, 0.472, 9.258], [6.769, 4.715, 5.188], [8.462, 0.39, 4.255], [3.827, 1.989, 2.673], [7.702, 6.088, 0.643], [1.788, 3.707, 2.25], [9.108, 8.437, 4.894], [2.806, 0.336, 1.264], [6.637, 3.532, 2.306], [1.201, 9.286, 6.025], [5.573, 7.732, 4.52], [2.616, 1.253, 4.113], [7.598, 8.471, 4.083], [5.2, 5.872, 2.332], [4.595, 4.704, 4.305], [7.918, 4.808, 3.148]], "Si": [[3.983, 5.861, 4.997], [2.222, 3.682, 6.04], [5.415, 3.224, 9.85], [5.631, 3.117, 6.7], [2.015, 6.52, 0.283]]}}, "structure_relaxed_by_dft": {"cubic_cell_side_angstrom": 9.89, "positions_angstrom": {"B": [[5.266, 0.326, 4.143], [8.496, 1.402, 9.288], [5.3, 6.74, 1.555], [5.926, 9.619, 1.073], [8.039, 6.482, 4.605], [7.132, 8.554, 0.227], [9.542, 6.284, 6.83], [1.645, 5.886, 5.245], [6.137, 0.475, 8.03], [0.651, 3.36, 7.301], [3.819, 1.099, 3.468], [3.697, 2.321, 6.4], [0.182, 5.276, 2.659], [7.411, 1.35, 5.901], [1.648, 9.149, 9.702], [3.345, 4.246, 9.352], [1.536, 4.94, 7.575], [3.4, 0.531, 6.39], [9.632, 7.8, 8.845], [2.999, 1.442, 9.42], [3.757, 8.698, 6.261], [7.246, 8.554, 6.327], [6.377, 7.608, 8.842], [1.183, 4.39, 4.5], [9.211, 2.332, 4.302], [8.064, 1.646, 1.165], [4.389, 1.364, 5.191], [4.197, 2.213, 8.408], [4.009, 9.203, 3.279], [9.406, 4.727, 4.869], [1.204, 1.856, 8.245], [0.593, 4.094, 8.909], [2.172, 7.265, 7.631], [4.952, 4.989, 7.563], [5.214, 6.389, 9.683], [6.766, 6.805, 0.506], [0.244, 3.133, 5.502], [8.993, 8.657, 0.267], [2.923, 1.412, 7.718], [9.776, 2.418, 0.372], [5.169, 9.82, 5.9], [9.711, 7.588, 1.835], [6.452, 8.028, 1.79], [5.764, 9.252, 9.208], [8.764, 3.705, 6.48], [1.61, 7.059, 3.075], [6.721, 0.975, 3.389], [4.695, 8.46, 1.876], [2.375, 9.867, 3.753], [8.063, 7.99, 1.514], [6.358, 6.402, 6.636], [6.786, 2.774, 1.401], [4.277, 9.114, 0.265], [3.019, 8.356, 4.623], [4.616, 7.878, 8.842], [3.958, 7.357, 0.595], [7.987, 2.983, 0.001], [7.281, 2.426, 8.259], [4.751, 8.572, 4.747], [2.233, 9.511, 5.578]], "C": [[0.856, 6.327, 1.776], [5.766, 2.058, 8.394], [0.108, 2.716, 3.018], [1.958, 4.933, 9.099], [8.776, 5.418, 3.586], [1.273, 6.268, 6.735], [4.857, 4.914, 9.131], [2.546, 6.836, 4.292], [3.577, 2.811, 9.809], [7.589, 2.712, 6.754], [8.769, 7.379, 7.602], [9.303, 3.886, 9.885], [7.168, 7.405, 7.499], [1.121, 9.641, 2.781], [7.181, 5.599, 5.613], [1.01, 3.838, 2.979], [4.644, 6.3, 6.739], [3.804, 7.513, 7.42], [0.194, 1.21, 9.212], [2.92, 0.065, 0.241], [0.327, 9.88, 0.364], [8.019, 8.05, 4.971], [1.336, 7.858, 8.879], [0.742, 8.32, 2.785], [8.61, 5.223, 6.154], [9.849, 1.873, 1.839], [0.454, 0.557, 1.752], [6.672, 0.13, 6.607], [6.759, 1.037, 1.795], [7.943, 1.388, 4.42]], "H": [[9.348, 4.545, 0.861], [9.215, 8.31, 7.136], [7.824, 0.493, 8.859], [6.757, 4.714, 5.126], [8.436, 0.4, 4.243], [3.952, 1.809, 2.521], [7.649, 6.003, 0.618], [1.835, 3.752, 2.265], [9.019, 8.504, 4.901], [2.748, 0.336, 1.288], [6.86, 3.538, 2.324], [1.152, 9.296, 6.062], [5.429, 7.546, 4.482], [2.624, 1.286, 3.963], [7.515, 8.469, 4.086], [5.204, 5.813, 2.297], [4.893, 5.174, 4.182], [7.956, 4.844, 3.128]], "Si": [[4.208, 6.262, 4.91], [2.209, 3.534, 5.969], [5.387, 3.239, 0.06], [5.672, 3.197, 6.823], [2.038, 6.547, 0.272]]}}, "run_times": ["melt and quenches on learned NEPs in LAMMPS, and an anneal on PET-MAD-S 1.6, 6 runs (113 to 115 atoms): 3,636 to 8,027 s each on 4 vCPUs (AMD EPYC, Intel Xeon).", "r²SCAN+rVV10 relaxation in VASP, 6 runs (113 to 115 atoms): 385 to 810 s each on 16 vCPUs (AMD EPYC, Intel Xeon).", "r²SCAN response to a field in VASP, 3 runs (113 to 114 atoms): 1,117 to 1,784 s each on 16 vCPUs (AMD EPYC, Intel Xeon).", "r²SCAN+rVV10 force constants in VASP, 3 runs (113 to 114 atoms): 386 to 520 s each on 16 vCPUs (AMD EPYC, Intel Xeon).", "r²SCAN+rVV10 elastic constants in VASP, 6 runs (113 to 115 atoms): 478 to 1,026 s each on 16 vCPUs (AMD EPYC, Intel Xeon).", "HSE06 levels in VASP, 4 runs (113 to 114 atoms): 61 to 90 s each on 16 vCPUs (AMD EPYC, Intel Xeon).", "r²SCAN optical spectrum in VASP, 4 runs (113 to 114 atoms): 138 to 360 s each on 16 vCPUs (AMD EPYC).", "r²SCAN response to a field in VASP, with no result: 54 s on 16 vCPUs (AMD EPYC)."]}